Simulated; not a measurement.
{"formula": "NbVPd2", "space_group": "P4/mmm", "property": "plasma frequency and Fermi velocity", "method": {"name": "r²SCAN", "program": "The DFT code and BoltzTraP2 26.3.1", "known_error": "In our tests on 28 metals, its plasma frequencies missed the measured ones by 13% in the median and were mostly too high, most of all in the magnets Fe and FeSn, at 1.7 and 2.6 times the measured."}, "notes": ["BoltzTraP2 interpolated the bands from 5016 irreducible k-points. The sums over the Fermi surface are at 300 K, without spin–orbit coupling, averaged over magnetic domains. The plasma frequency is Drude's, unscreened. All electrons are taken to have one mean free path λ, which isn't calculated. Correlations that make electrons heavier are left out.", "These are the figures of the magnetic order that is given, and can change much with that order."], "caution": "The crystal's structure or ground state is in some doubt; see the notes after the results.", "values": {"plasma_frequency_eV": 4.12, "rms_fermi_velocity_1e5_m_per_s": 3.65, "resistivity_times_mean_free_path_1e-16_ohm_m2": 12.2, "lowest_plasma_frequency_eV": 3.49, "highest_plasma_frequency_eV": 4.4, "resistivity_times_mean_free_path_along_best_axis_1e-16_ohm_m2": 11.2, "resistivity_times_mean_free_path_along_worst_axis_1e-16_ohm_m2": 14.9}, "structure": {"cell": {"a": 2.776, "c": 7.931}, "sites": [["Nb", "1a", 0, 0, 0], ["V", "1b", 0, 0, 0.5], ["Pd", "2h", 0.5, 0.5, 0.2616]], "relaxed_in": "r²SCAN", "starting_structure": "a calculated one from the Alexandria database"}, "ground_state": {"method": "r²SCAN", "program": "dft", "energy_above_hull_meV_per_atom": 83, "magnetic_order": "antiferromagnetic"}, "notes_on_the_results": {"notes": ["The plasma frequency is 4.40 eV in the ab plane and 3.49 along c, with a root mean square of 4.12. On their own k-mesh, these sums have 0.74 states per eV and atom at the Fermi level.", "The resistivity times λ is 11.2 × 10⁻¹⁶ Ω m² in the ab plane and 14.9 along c, with a harmonic mean of 12.2.", "The remaining notes are on the crystal's structure and ground state.", "Only some starts reach its moments, and DFT often gives such a metal moments that the real one lacks, so this one's may not be real.", "In its magnetic order, a distortion strains the crystal by up to 0.4%, which is averaged out in the structure that is given."]}, "run_times": {"this_property": ["r²SCAN single point with band energies, 21 runs (8 atoms, 1,728 k-points, spin-polarised): from 27 s to 92 s (both of those: bands at 484 k-points) on 16 vCPUs, summing to 15 min.", "BoltzTraP2, band interpolation and Boltzmann transport, 4 runs (8 atoms, 20 bands): from 8 s (113 irreducible k-points) to 40 s (1,936 irreducible k-points) on 4 vCPUs (AMD EPYC), summing to 74 s.", "BoltzTraP2, band interpolation and Boltzmann transport (8 atoms, 20 bands, 5,016 irreducible k-points): 1.9 min on 32 vCPUs (AMD EPYC).", "Together these used 5.0 vCPU-hours."]}}